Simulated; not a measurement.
{"formula": "SnGeF6", "space_group": "C2/m", "property": "spin–orbit splittings at the band edges", "method": {"name": "r²SCAN with spin–orbit coupling", "program": "dft", "known_error": "In our tests on 11 semiconductors with no atom heavier than tellurium, r²SCAN's split-off energies were typically 5% under the measured ones (in Carrier and Wei, arXiv:cond-mat/0403409), while its gaps are usually too narrow, and its spin splittings have had only one test against measurement (Sakano et al., arXiv:1205.3005)."}, "notes": ["The bands, and so the gap, were made self-consistent with spin–orbit coupling, with no atom moved.", "The crystal has an inversion, which with time reversal keeps every level twofold, so no band's spins are split.", "Coordinates of k are in the reciprocal axes of the conventional cell.", "The remaining notes are on the crystal's structure and ground state.", "The gap of a halide in r²SCAN is typically 25 to 35% too narrow, by our tests."], "structure": {"cell": {"a": 6.74, "b": 6.614, "c": 5.008, "beta": 109.04}, "sites": [["Sn", "2a", 0, 0, 0], ["Ge", "2d", 0, 0.5, 0.5], ["F", "4i", 0.2358, 0, 0.5089], ["F", "8j", 0.0808, 0.3108, 0.7749]], "relaxed_in": "r²SCAN", "starting_structure": "a calculated one from the Open Quantum Materials Database"}, "values": {"r²SCAN_gap_without_the_coupling_eV": 4.7, "r²SCAN_gap_with_the_coupling_eV": 4.65, "valence_top_at": "near k = (0.01, 0.55, 0.49)", "conduction_bottom_at": "zone-boundary point k = (0.5, 0.5, 0)", "valence_spin_splitting_meV": 0, "valence_spin_splitting_coefficient_α_eV_Å": 0, "conduction_spin_splitting_meV": 0, "conduction_spin_splitting_coefficient_α_eV_Å": 0}, "ground_state": {"method": "r²SCAN", "program": "dft", "energy_above_hull_meV_per_atom": 38, "magnetic_order": "none"}, "notes_on_the_results": {"notes": ["Without the coupling, neither edge is a threefold level that lies clear of the other bands, so no split-off energy is given.", "The remaining notes are on the crystal's structure and ground state.", "The crystal lies 38 meV per atom above another structure of this formula, one from Alexandria in space group C2/c."]}, "run_times": {"this_property": ["r²SCAN+SOC single point with band energies (8 atoms, 100 k-points, with a search for the band edges over many further k-points): 7 s on 16 vCPUs (AMD EPYC)."]}}